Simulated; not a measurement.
{"material": "amorphous Al₂Sr₂O₅ on GaN", "family": "amorphous insulators on GaN and silicon carbide", "design": {"channel": "GaN", "host": "Al", "guest": "Sr", "share": 0.5, "nitrogen": 0}, "what": "one cell of amorphous Al₂Sr₂O₅", "formula": "Al24Sr24O60", "method": "Quenched from the melt with the learned potential PET-MAD, which also gave the vibrations, and relaxed with its cell in r²SCAN (our DFT code). The gap with vibrations is from one snapshot, so its difference from the gap at rest is noisy. A gap is at Γ. It passes over one filled level for every 20 anions, and up to as many empty ones that are spread over fewer than ten atoms. Our DFT code is version 0.2.0, and VASP is version 6.6.1, in our patched build r10. PET-MAD gives forces in two ways, as the gradient of its energy and by a quicker direct prediction, which needn't agree with it. This cell was quenched with the gradient, and the glasses in the method's own check against measurements with the direct forces. The optical permittivity is from r²SCAN in VASP.", "check_against_measurements": {"summary": "Barriers for holes were compared with 18 photoemission values from three groups, mostly of simple oxides on GaN. A change of insulator within one group's values was 0.63 eV off, against 1.03 eV for predicting no change, but among the metal oxides alone it was hardly better than predicting no change. Barriers for electrons failed the same check (1.6 eV off, no better than no change), and oxynitrides, the interface's own dipole and the other properties are unchecked.", "properties": {"barrier for holes": {"bar": "missed, with an error in a change of 0.63 eV, where 0.5 was allowed and predicting no change gives 1.03", "least_change_taken_as_resolved": "0.65 eV"}}, "failed": {"barrier for electrons": "an error in a change of 1.63 eV, against a bar of 0.50 and 1.60 for predicting no change"}}, "known_limit": "Against 12 measured cases on GaN and SiC, ten of this method's conduction edges were within about 0.8 eV, as often high as low. MgO's was about 3 eV too low, and that of an oxide of Al and Ti 1.5 eV too high. So a change in the barrier for electrons between insulators was no better than predicting none.", "caveats": ["By our own rule, a cell is partly crystallised if its cations' strongest Bragg peak is over half a perfect crystal's. Glassy ones have 0.15 to 0.4 of it, and some lie between.", "The hybrid's gaps of these glasses can miss those of real films by about 2 eV either way. Silica's is 9.9 eV against a measured 8.9 (Afanas'ev and Stesmans, 2000), and MgO's barriers on GaN are 2.3 eV for holes and 0.1 for electrons, against a measured 1.2 and 2.8 (Supardan and colleagues, 2019)."], "quench_ps": 13.8, "partly_crystallised": false, "density_g_cm3": 3.547, "optical_permittivity_zz": 2.768, "gap_ev": {"r2scan": 3.625, "hse06": 4.609, "dielectric_dependent_pbe0": 6.362, "dielectric_dependent_pbe0_with_vibrations": 6.144}, "cations": {"Al": {"anions_around": 4.0, "median_bond_angstrom": 1.766}, "Sr": {"anions_around": 5.75, "median_bond_angstrom": 2.561}}, "largest_force_left_ev_angstrom": 0.044, "structure_from_learned_potential": {"lattice_angstrom": [[12.006, 0.0, 0.0], [0.0, 12.006, 0.0], [0.0, 0.0, 12.006]], "sites_fractional": [["O", 0.1766, 0.6708, 0.8326], ["O", 0.787, 0.2848, 0.4544], ["O", 0.2292, 0.5635, 0.2652], ["Sr", 0.8863, 0.8422, 0.9212], ["O", 0.8222, 0.3922, 0.8306], ["O", 0.4595, 0.1188, 0.8924], ["Sr", 0.3471, 0.3875, 0.5337], ["Sr", 0.871, 0.591, 0.7938], ["Al", 0.2734, 0.93, 0.5993], ["O", 0.7133, 0.0331, 0.3118], ["Al", 0.7712, 0.4011, 0.9667], ["O", 0.5354, 0.5378, 0.8181], ["O", 0.1741, 0.8436, 0.6556], ["Sr", 0.2025, 0.4648, 0.072], ["Sr", 0.7559, 0.3369, 0.6437], ["O", 0.6608, 0.3132, 0.0069], ["Al", 0.6384, 0.8301, 0.762], ["Sr", 0.0719, 0.3412, 0.3455], ["O", 0.7344, 0.8978, 0.6759], ["O", 0.6675, 0.3806, 0.2813], ["Al", 0.3733, 0.1244, 0.6209], ["Al", 0.4645, 0.0414, 0.2175], ["Al", 0.3729, 0.5651, 0.3161], ["Sr", 0.6707, 0.145, 0.8846], ["O", 0.7476, 0.7704, 0.237], ["O", 0.7162, 0.1471, 0.6939], ["Al", 0.2599, 0.6963, 0.1995], ["O", 0.5187, 0.7778, 0.6947], ["O", 0.326, 0.8579, 0.4857], ["O", 0.9627, 0.7629, 0.7361], ["Al", 0.6232, 0.6169, 0.9065], ["O", 0.2932, 0.5468, 0.6721], ["O", 0.2573, 0.2663, 0.4034], ["O", 0.0645, 0.1406, 0.4029], ["Sr", 0.8858, 0.8319, 0.5551], ["O", 0.0652, 0.1336, 0.8687], ["Al", 0.9431, 0.2897, 0.1165], ["O", 0.0028, 0.306, 0.6468], ["O", 0.2207, 0.69, 0.0594], ["Al", 0.9142, 0.5418, 0.4533], ["O", 0.2158, 0.8135, 0.2737], ["O", 0.5321, 0.6747, 0.0041], ["O", 0.3764, 0.3794, 0.0567], ["Sr", 0.5053, 0.5896, 0.6215], ["Al", 0.2069, 0.1308, 0.4223], ["Al", 0.7322, 0.6995, 0.3714], ["Al", 0.8026, 0.3526, 0.3288], ["O", 0.5078, 0.1702, 0.2616], ["O", 0.2511, 0.0308, 0.3285], ["O", 0.8924, 0.4678, 0.329], ["Sr", 0.5448, 0.4639, 0.1049], ["O", 0.5581, 0.4031, 0.5094], ["Al", 0.7995, 0.0284, 0.7058], ["Sr", 0.0199, 0.3351, 0.8608], ["O", 0.9817, 0.6703, 0.9964], ["O", 0.3493, 0.0703, 0.1171], ["Sr", 0.3995, 0.3477, 0.8596], ["Sr", 0.067, 0.1259, 0.6647], ["O", 0.4498, 0.919, 0.2951], ["O", 0.3791, 0.9221, 0.9299], ["Sr", 0.1881, 0.014, 0.9746], ["Sr", 0.5386, 0.9018, 0.5172], ["Al", 0.7709, 0.9007, 0.3208], ["Al", 0.3127, 0.9003, 0.3441], ["O", 0.4756, 0.0893, 0.5296], ["O", 0.9953, 0.9905, 0.0488], ["O", 0.7072, 0.7224, 0.8384], ["O", 0.357, 0.251, 0.6819], ["O", 0.8668, 0.6721, 0.4222], ["Sr", 0.343, 0.2652, 0.2144], ["O", 0.7234, 0.5425, 0.9872], ["Al", 0.1003, 0.7874, 0.7654], ["Sr", 0.8652, 0.5918, 0.1426], ["O", 0.0527, 0.5129, 0.7334], ["O", 0.8734, 0.2562, 0.2424], ["Sr", 0.5958, 0.204, 0.4365], ["O", 0.4045, 0.6763, 0.2243], ["O", 0.7042, 0.8278, 0.4365], ["O", 0.1035, 0.8498, 0.8994], ["Sr", 0.8754, 0.1094, 0.4305], ["Sr", 0.3886, 0.7152, 0.8741], ["O", 0.2108, 0.4326, 0.8763], ["O", 0.5548, 0.0055, 0.0992], ["Al", 0.1148, 0.7163, 0.9654], ["O", 0.892, 0.4138, 0.0558], ["Sr", 0.0623, 0.9735, 0.2487], ["O", 0.6342, 0.5957, 0.3792], ["O", 0.3751, 0.586, 0.4583], ["O", 0.8688, 0.5024, 0.5893], ["O", 0.368, 0.9905, 0.6999], ["O", 0.5898, 0.946, 0.8379], ["Al", 0.1912, 0.5326, 0.7742], ["Al", 0.9489, 0.0872, 0.9475], ["Sr", 0.6924, 0.1729, 0.1644], ["Al", 0.4535, 0.9867, 0.8174], ["O", 0.0575, 0.5058, 0.4892], ["Al", 0.5811, 0.4595, 0.3756], ["O", 0.8477, 0.0292, 0.852], ["Sr", 0.2088, 0.6635, 0.51], ["O", 0.2389, 0.072, 0.5598], ["O", 0.8852, 0.1985, 0.0151], ["O", 0.9106, 0.9183, 0.3563], ["Sr", 0.5541, 0.7946, 0.1588], ["Al", 0.4414, 0.0327, 0.0114], ["O", 0.0863, 0.3099, 0.1421], ["Al", 0.0054, 0.4449, 0.6158], ["O", 0.9107, 0.0256, 0.6122], ["O", 0.4547, 0.4467, 0.2955]]}, "structure_after_r2scan": {"lattice_angstrom": [[12.183, -0.4, -0.355], [-0.4, 12.189, 0.297], [-0.355, 0.297, 11.728]], "sites_fractional": [["O", 0.1673, 0.6493, 0.8269], ["O", 0.7685, 0.2972, 0.4557], ["O", 0.2439, 0.5795, 0.2939], ["Sr", 0.9034, 0.8474, 0.8948], ["O", 0.8171, 0.3855, 0.8256], ["O", 0.4598, 0.098, 0.8796], ["Sr", 0.3699, 0.387, 0.5662], ["Sr", 0.8694, 0.5863, 0.7863], ["Al", 0.2646, 0.9161, 0.5969], ["O", 0.6512, 0.0268, 0.3368], ["Al", 0.7622, 0.3915, 0.9575], ["O", 0.5835, 0.5463, 0.7618], ["O", 0.1746, 0.8095, 0.6365], ["Sr", 0.2278, 0.4692, 0.0926], ["Sr", 0.7318, 0.3526, 0.6392], ["O", 0.6596, 0.2922, 0.9921], ["Al", 0.6495, 0.8329, 0.7637], ["Sr", 0.0916, 0.3612, 0.3774], ["O", 0.7588, 0.9101, 0.7008], ["O", 0.672, 0.3916, 0.262], ["Al", 0.3611, 0.1083, 0.6478], ["Al", 0.5275, 0.0397, 0.2509], ["Al", 0.3942, 0.5823, 0.3219], ["Sr", 0.6613, 0.1297, 0.8677], ["O", 0.7143, 0.8085, 0.2336], ["O", 0.7383, 0.151, 0.6773], ["Al", 0.2627, 0.7038, 0.2056], ["O", 0.5415, 0.7762, 0.6729], ["O", 0.3183, 0.8659, 0.4778], ["O", 0.9625, 0.752, 0.7182], ["Al", 0.6351, 0.6092, 0.8874], ["O", 0.2726, 0.5274, 0.6759], ["O", 0.2716, 0.2647, 0.4235], ["O", 0.0663, 0.154, 0.4051], ["Sr", 0.8904, 0.8558, 0.5538], ["O", 0.0772, 0.1628, 0.8822], ["Al", 0.9509, 0.2952, 0.1437], ["O", 0.0093, 0.3149, 0.5746], ["O", 0.2025, 0.6804, 0.0702], ["Al", 0.913, 0.569, 0.4412], ["O", 0.2217, 0.8293, 0.2468], ["O", 0.5233, 0.6372, 0.9668], ["O", 0.3654, 0.3523, 0.0639], ["Sr", 0.5879, 0.6182, 0.5659], ["Al", 0.2041, 0.1325, 0.4294], ["Al", 0.7322, 0.7154, 0.3552], ["Al", 0.8024, 0.3672, 0.3318], ["O", 0.5139, 0.1792, 0.2628], ["O", 0.2325, 0.0444, 0.3219], ["O", 0.8916, 0.4848, 0.3235], ["Sr", 0.5362, 0.4423, 0.0827], ["O", 0.5659, 0.403, 0.496], ["Al", 0.8244, 0.0443, 0.7172], ["Sr", 0.0032, 0.3412, 0.8951], ["O", 0.9734, 0.6495, 0.9736], ["O", 0.3187, 0.0957, 0.0682], ["Sr", 0.2923, 0.2449, 0.9093], ["Sr", 0.0983, 0.1628, 0.6752], ["O", 0.4373, 0.9386, 0.3005], ["O", 0.3937, 0.907, 0.9688], ["Sr", 0.2001, 0.9279, 0.0433], ["Sr", 0.5269, 0.9135, 0.5121], ["Al", 0.7371, 0.9179, 0.3338], ["Al", 0.3006, 0.921, 0.3346], ["O", 0.4736, 0.0981, 0.5705], ["O", 0.0104, 0.9712, 0.0432], ["O", 0.7192, 0.7294, 0.849], ["O", 0.3134, 0.2243, 0.7007], ["O", 0.8714, 0.6977, 0.3987], ["Sr", 0.3324, 0.2274, 0.2209], ["O", 0.7213, 0.5264, 0.9776], ["Al", 0.1015, 0.7671, 0.7525], ["Sr", 0.8675, 0.5763, 0.1273], ["O", 0.0348, 0.4841, 0.7379], ["O", 0.8737, 0.2669, 0.2653], ["Sr", 0.5863, 0.2064, 0.4532], ["O", 0.4076, 0.695, 0.2189], ["O", 0.6975, 0.8178, 0.4499], ["O", 0.1091, 0.8281, 0.8872], ["Sr", 0.886, 0.1505, 0.4699], ["Sr", 0.4107, 0.6494, 0.7861], ["O", 0.1914, 0.4222, 0.8959], ["O", 0.5561, 0.0281, 0.1057], ["Al", 0.1098, 0.6928, 0.9554], ["O", 0.8799, 0.3937, 0.0573], ["Sr", 0.0139, 0.0352, 0.242], ["O", 0.6542, 0.5934, 0.3697], ["O", 0.4084, 0.5928, 0.4699], ["O", 0.861, 0.5096, 0.5733], ["O", 0.3556, 0.9618, 0.7141], ["O", 0.5832, 0.924, 0.8437], ["Al", 0.1742, 0.5126, 0.7789], ["Al", 0.9743, 0.0894, 0.9623], ["Sr", 0.6941, 0.1988, 0.1678], ["Al", 0.4471, 0.9581, 0.8369], ["O", 0.0515, 0.54, 0.4896], ["Al", 0.5897, 0.4603, 0.3566], ["O", 0.8577, 0.0499, 0.8685], ["Sr", 0.2265, 0.6558, 0.5017], ["O", 0.2328, 0.056, 0.5642], ["O", 0.9317, 0.1752, 0.0673], ["O", 0.8699, 0.9717, 0.3621], ["Sr", 0.5344, 0.796, 0.0942], ["Al", 0.4336, 0.0441, 0.0201], ["O", 0.0874, 0.3416, 0.1694], ["Al", 0.9939, 0.4502, 0.6005], ["O", 0.9401, 0.038, 0.6378], ["O", 0.4632, 0.4722, 0.2771]]}, "run_times": ["r²SCAN and HSE06 on the channel's crystal in our DFT code (4 atoms): 11 s on 16 vCPUs (Intel Xeon).", "melt and quench of the insulator on the channel with PET-MAD, 10 runs (294 atoms): 889 to 1,935 s each on 16 vCPUs (AMD EPYC, Intel Xeon).", "r²SCAN relaxation of the stack in our DFT code, 10 runs (384 atoms): 499 to 1,219 s each on 16 vCPUs (AMD EPYC, Intel Xeon).", "melt, quench and vibrations of the glass with PET-MAD, on its energy's gradient, 6 runs (108 atoms): 2,146 to 4,028 s each on 4 vCPUs (AMD EPYC, Intel Xeon).", "r²SCAN relaxation of the glass in our DFT code, 6 runs (108 atoms): 80 to 471 s each on 16 vCPUs (AMD EPYC, Intel Xeon).", "levels of the glass in our DFT code, once with HSE06 and twice with dielectric-dependent PBE0, 6 runs (108 atoms): 180 to 767 s each on 16 vCPUs (AMD EPYC, Intel Xeon)."]}